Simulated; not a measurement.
{"formula": "Li2MnF5", "space_group": "C2/c", "property": "electric field gradients and quadrupole couplings", "method": {"name": "r²SCAN+U (U = 1.7 eV on Mn)", "program": "dft", "known_error": "In our tests on 74 crystals, none a known magnet or with a U, 83 quadrupole couplings lay typically 10% from the measured ones, but small ones can be far off, and in four salts with nearly degenerate d orbitals Fe's Mössbauer splittings were mostly 1.6 to 3 times too large."}, "notes": ["The gradients are for atoms at rest. Vzz is the tensor's principal value of largest size. A coupling is the size of eQVzz/h, for the isotope's tabulated quadrupole moment Q (Stone, IAEA, INDC(NDS)-0833, 2021). A site's number counts its element's sites in the structure's order.", "The gradients are those of the magnetic state, whose order, uneven filling of the orbitals or slight distortion can give a site a gradient or an asymmetry that the structure's symmetry forbids. Where it makes a site's atoms differ, the largest is given. An NQR line leaves out the hyperfine field of that order, which would split it.", "The remaining notes are on the crystal's structure and ground state.", "In our tests on five chlorides and bromides, the gap in r²SCAN with a U was up to 1.5 eV too narrow. We have tested no fluoride, whose gap may be several eV too narrow.", "r²SCAN+U can choose the wrong magnetic order, or give one to a crystal that really has none."], "caution": "Some of these results are doubtful; see the notes after them.", "structure": {"cell": {"a": 9.902, "b": 4.968, "c": 7.365, "beta": 112.19}, "sites": [["Li", "8f", 0.1334, 0.4908, 0.238], ["Mn", "4a", 0, 0, 0], ["F", "4e", 0, 0.7842, 0.25], ["F", "8f", 0.0852, 0.3123, 0.4531], ["F", "8f", 0.1804, 0.1485, 0.148]], "relaxed_in": "r²SCAN+U (U = 1.7 eV on Mn)", "starting_structure": "a measured one from the Crystallography Open Database"}, "values": {"sites": {"Li": {"Vzz_1e21_V_per_m2": -0.058, "asymmetry": 0.78, "isotope": "7Li", "quadrupole_coupling_size_MHz": 0.056, "highest_NQR_line_MHz": 0.031}, "Mn": {"Vzz_1e21_V_per_m2": -5.8, "asymmetry": 0.21, "Vzz_axis": "at 84° to its shortest bond (to F)", "isotope": "55Mn", "quadrupole_coupling_size_MHz": 46.3, "highest_NQR_line_MHz": 13.8}, "F1": {"Vzz_1e21_V_per_m2": -3.93, "asymmetry": 0.82}, "F2": {"Vzz_1e21_V_per_m2": 9.62, "asymmetry": 0.27}, "F3": {"Vzz_1e21_V_per_m2": 9.64, "asymmetry": 0.3}}}, "ground_state": {"method": "r²SCAN+U", "program": "dft", "energy_above_hull_meV_per_atom": 0, "magnetic_order": "antiferromagnetic"}, "notes_on_the_results": {"notes": ["By Löwdin's projections, Mn's d orbitals hold 4.87 electrons, and dxy + dx²−y² − (dxz + dyz)/2 − dz² is −0.52, with z along the axis of Vzz. These counts move charge from anions to cations, so they compare only between sites with like neighbours, and to about 0.03 electron. A positive imbalance makes Vzz more positive, but uneven p orbitals, which aren't counted, often outweigh it.", "Where the asymmetry is near 1, Vzz's sign and axis say little.", "The remaining notes are on the crystal's structure and ground state.", "The electrons with a U may settle in several states, and this is the lowest that a search found in this cell."]}, "run_times": {"this_property": ["r²SCAN+U single point with electric field gradients (32 atoms, 120 k-points, spin-polarised): 58 s on 16 vCPUs (AMD EPYC).", "r²SCAN+U single point (32 atoms, 120 k-points, spin-polarised): 76 s on 16 vCPUs (AMD EPYC).", "Together these used 36 vCPU-minutes."]}}